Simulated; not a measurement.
{"formula": "CuAg12Au3", "space_group": "P4/mmm", "property": "orbital make-up of the electronic states", "method": {"name": "r²SCAN, with Löwdin's projections of the states", "program": "our DFT code", "known_error": "In our tests on 61 crystals, our DFT code and VASP agreed within 0.05 eV on a centre and 1 point on a share nine times in ten, but another choice of orbitals often changes a share by 10 to 60% of itself, and typically moves a centre by 0.1 eV, or by 0.3 for an early metal's d and 0.7 for a metal's p."}, "notes": ["Our DFT code projects the states on free atoms' orbitals, made orthogonal by Löwdin's method, and our own script averages over energy, so counts and shares are approximate.", "A shell's centre is the mean energy of the middle 80% of its filled states, over all its element's atoms, and its marks are the means around their 10% and 90% points. Its count includes its share of the bonds, so a formally empty shell has one too.", "Energies are from the Fermi level, and states are counted down to −12 eV. A shell may have gaps between its marks, so its centre is a mean and needn't be a level. Weight in a distant band can pull a mark far out, and the centre too.", "Densities of states are of both spins, and are converged to about 5%, except beside narrow peaks and in dips. Those at the Fermi level are averaged over about 0.1 eV, so beside a steep edge they take in its tail.", "These states are calculated without spin–orbit coupling, which would split Au 5d."], "caution": "Some of these results are doubtful; see the notes after them.", "structure": {"cell": {"a": 4.085, "c": 16.267}, "sites": [["Cu", "1a", 0, 0, 0], ["Ag", "1c", 0.5, 0.5, 0], ["Ag", "1d", 0.5, 0.5, 0.5], ["Ag", "2h", 0.5, 0.5, 0.2456], ["Ag", "4i", 0, 0.5, 0.1183], ["Ag", "4i", 0, 0.5, 0.3728], ["Au", "1b", 0, 0, 0.5], ["Au", "2g", 0, 0, 0.2457]], "relaxed_in": "r²SCAN", "starting_structure": "a calculated one from the Alexandria database"}, "values": {"filled_shells": {"Cu 3d": {"electrons_per_atom": 9.8, "centre_eV": -2.38, "lower_mark_eV": -3.7, "upper_mark_eV": -2.0}, "Ag 4d": {"electrons_per_atom": 9.9, "centre_eV": -4.76, "lower_mark_eV": -6.2, "upper_mark_eV": -3.2}, "Au 5d": {"electrons_per_atom": 9.8, "centre_eV": -4.34, "lower_mark_eV": -6.2, "upper_mark_eV": -2.9}}, "states_at_the_fermi_level_per_eV_per_atom": 0.26, "mean_states_per_eV_per_atom_in_ranges_from_the_fermi_level": {"−1.5 to 0 eV": 0.24, "−0.3 to 0 eV": 0.26, "0 to 0.3 eV": 0.26, "0 to 1.5 eV": 0.25}, "shares_at_the_fermi_level_percent": {"Ag 4d": 12, "Au 5d": 4, "Cu 3d": 2, "the rest": 82}, "states_at_the_fermi_level_per_eV_per_atom_of_its_element": {"Cu 3d": 0.08, "Ag 4d": 0.041, "Au 5d": 0.062}}, "ground_state": {"method": "r²SCAN", "program": "our DFT code", "energy_above_hull_meV_per_atom": 26, "magnetic_order": "none"}, "notes_on_the_results": {"notes": ["Within 1.5 eV of the Fermi level the density of states, per eV and atom and averaged over about 0.1 eV, is highest (0.28) at +0.45 eV. Within 1.5 eV of the Fermi level it is lowest (0.21) at the lower end of that range.", "The rest of the states lies in shells that aren't named, such as most elements' outer s, or in no orbital, as between the atoms. At the Fermi level it is so large that the named shells are a poor description. Most metals' empty p shells aren't projected on, so their neighbours' counts and shares take in part of that weight."]}, "run_times": {"this_property": ["Our DFT code, r²SCAN single point with density of states (16 atoms, 243 k-points, 1,024-point k-mesh for the density of states): 67 s on 16 vCPUs (Intel Xeon)."]}}